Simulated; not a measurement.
{"formula": "SrCa3Pd", "space_group": "Pm-3m", "property": "optical response and colour of a metal", "method": {"name": "r²SCAN", "program": "dft", "known_error": "In our tests on 21 metals, its reflectance near 633 nm missed the measured one by 4 percentage points in the median, but by 19 to 28 in copper, TiN and AuAl₂, and in an earlier test by 38 in VN."}, "notes": ["The spectrum is that of independent particles, without local fields or spin–orbit coupling. The free electrons' damping isn't calculated, but taken as 0.1 eV. The transitions between bands are smeared by 0.1 eV, and their lifetimes, which would smooth peaks and dips, are left out.", "A reflectance is a flat surface's at normal incidence, and the colour is that of its mirror reflection in daylight. They and ε are means over polarisations. The film is free-standing and has that mean ε, and the sunlight is AM1.5G. The sphere is far smaller than the wavelength, and a value for a range is a mean over photon energy. The dip is the lowest clear local minimum from 390 to 750 nm, and its place is only rough.", "These are the figures of the magnetic order that is given, and can change much with that order. The plasma energy and colour can be far off if the moments are false.", "The lowest plasmon is taken as the first energy at which ε₁ rises through zero with an ε₂ under 2, or under 5 if that zero is sharp. The strongest peak of energy loss can lie far higher."], "caution": "The crystal's structure or ground state is in some doubt; see the notes after the results.", "values": {"unscreened_plasma_energy_of_free_electrons_eV": 3.38, "lowest_plasmon_eV": 4.51, "interband_onset_eV": null, "width_of_clear_window_above_plasmon_eV": 0.0, "reflectance_percent": {"450 nm": 59, "550 nm": 67, "633 nm": 65, "650 nm": 66}, "permittivity_at_633_nm": {"ε1": -7.6, "ε2": 7.5}, "dip_in_reflectance": {"wavelength_nm": 400, "reflectance_percent": 32}, "interband_ε2": {"0.5 eV": 39, "0.75 eV": 29, "1 eV": 28, "1.25 eV": 22, "1.5 eV": 14, "2 eV": 7.3, "3 eV": 2.5, "5 eV": 2.4}, "plasmonic_quality_−ε1/ε2_at_633_nm": 1.0, "colour_CIELAB": {"L*": 85, "a*": -5, "b*": 7, "C*": 9}, "sunlight_absorbed_by_an_opaque_piece_percent": 35, "daylight_through_a_10_nm_film_percent": 53, "absorption_of_a_small_sphere_in_water_um2_per_um3": {"400 to 700 nm": 59, "700 to 1350 nm": 6.7}, "mean_interband_ε2_from_800_to_2500_nm": 26}, "structure": {"cell": {"a": 5.754}, "sites": [["Sr", "1a", 0, 0, 0], ["Ca", "3c", 0, 0.5, 0.5], ["Pd", "1b", 0.5, 0.5, 0.5]], "relaxed_in": "r²SCAN", "starting_structure": "a calculated one from the Alexandria database"}, "ground_state": {"method": "r²SCAN", "program": "dft", "energy_above_hull_meV_per_atom": 30, "magnetic_order": "ferromagnetic"}, "notes_on_the_results": {"notes": ["With the transitions between bands, the lowest plasmon lies at 4.51 eV, where the mean ε₁ rises through zero and ε₂, with the free electrons' part, is 1.8.", "Up to 8 eV, the mean ε₂ of the transitions between bands has local peaks of 3.6 at 3.3 eV, 3.2 at 5.9 eV and 1.8 at 7.8 eV. It is already over 1 at 0.3 eV, the lowest energy that is looked at, so no onset is given. It is over 1 at the plasmon, so no clear window, in which it would stay under 1, opens there.", "Between 0.5 and 5 eV, a small sphere of it in water absorbs with its most prominent peak at 2.75 eV, where its cross-section for each volume is 123 μm² per μm³ and ε is −3.1 + 2.3i. The sphere's plasmon needs ε₁ near −3.5 and a small ε₂.", "The remaining notes are on the crystal's structure and ground state.", "DFT often gives a metal weak moments that the real one lacks, so this one's may not be real."]}, "run_times": {"this_property": ["r²SCAN single point with independent-particle optics (5 atoms, 500 k-points, 106 bands, k·p interpolation between the k-points, spin-polarised): 69 s on 4 vCPUs (AMD EPYC)."]}}